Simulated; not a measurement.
{"formula": "MnNiSi2", "space_group": "P2_1", "property": "plasma frequency and Fermi velocity", "method": {"name": "r²SCAN", "program": "The DFT code and BoltzTraP2 26.3.1", "known_error": "In our tests on 28 metals, its plasma frequencies missed the measured ones by 13% in the median and were mostly too high, most of all in the magnets Fe and FeSn, at 1.7 and 2.6 times the measured."}, "notes": ["BoltzTraP2 interpolated the bands from 6526 irreducible k-points. The sums over the Fermi surface are at 300 K, without spin–orbit coupling. The plasma frequency is Drude's, unscreened. All electrons are taken to have one mean free path λ, which isn't calculated. Correlations that make electrons heavier are left out.", "These are the figures of the magnetic order that is given, and can change much with that order.", "The remaining notes are on the crystal's structure and ground state.", "A non-collinear magnetic order, of which none was calculated, may be lower.", "r²SCAN can give a metal moments that are too large, or that the real one lacks, and can choose the wrong order."], "caution": "Some of these results are doubtful; see the notes after them.", "structure": {"cell": {"a": 4.489, "b": 4.448, "c": 4.513, "beta": 90.17}, "sites": [["Mn", "2a", 0.1355, 0, 0.396], ["Ni", "2a", 0.3609, 0.2842, 0.9003], ["Si", "2a", 0.1543, 0.8025, 0.9073], ["Si", "2a", 0.3547, 0.4866, 0.4106]], "relaxed_in": "r²SCAN", "starting_structure": "a calculated one from the Materials Project"}, "values": {"plasma_frequency_eV": 1.19, "rms_fermi_velocity_1e5_m_per_s": 1.99, "resistivity_times_mean_free_path_1e-16_ohm_m2": 75.0, "lowest_plasma_frequency_eV": 0.8, "highest_plasma_frequency_eV": 1.64, "resistivity_times_mean_free_path_along_best_axis_1e-16_ohm_m2": 43.9, "resistivity_times_mean_free_path_along_worst_axis_1e-16_ohm_m2": 134}, "ground_state": {"method": "r²SCAN", "program": "dft", "energy_above_hull_meV_per_atom": 29, "magnetic_order": "antiferromagnetic"}, "notes_on_the_results": {"notes": ["The plasma frequency is 1.64 eV at 6° from [101], 0.94 along b and 0.80 at 6° from [10−1], with a root mean square of 1.19. On their own k-mesh, these sums have 0.15 states per eV and atom at the Fermi level.", "The resistivity times λ is 43.9 × 10⁻¹⁶ Ω m² at 7° from [101], 102 along b and 134 at 6° from [10−1], with a harmonic mean of 75.0.", "In this method it has few carriers, whose number rests on a slight overlap of the bands, so these figures are only rough."]}, "run_times": {"this_property": ["r²SCAN single point with band energies, 25 runs (16 atoms, 486 k-points, spin-polarised): from 45 s (bands at 128 k-points) to 1.9 min (bands at 544 k-points) on 16 vCPUs (AMD EPYC), summing to 38 min.", "BoltzTraP2, band interpolation and Boltzmann transport, 4 runs (16 atoms, 8 bands): from 3 s (128 irreducible k-points) to 21 s (2,321 irreducible k-points) on 4 vCPUs (Intel Xeon), summing to 32 s.", "BoltzTraP2, band interpolation and Boltzmann transport (16 atoms, 8 bands, 6,526 irreducible k-points): 97 s on 32 vCPUs (Intel Xeon).", "Together these used 11 vCPU-hours."]}}